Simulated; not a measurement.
{"material": "amorphous Al₀.₆Hf₀.₄O₁.₇ on 4H-SiC", "family": "amorphous insulators on GaN and silicon carbide", "design": {"channel": "4H-SiC", "host": "Al", "guest": "Hf", "share": 0.4, "nitrogen": 0}, "what": "one periodic stack of amorphous Al₀.₆Hf₀.₄O₁.₇ and 4H-SiC(0001), with two interfaces", "formula": "Al24Hf16C120H24O80Si120", "method": "Quenched from the melt with the learned potential PET-MAD, and partly relaxed in r²SCAN with the channel's inner planes held. The barriers use this stack's line-up, HSE06 edges for the channel, and dielectric-dependent PBE0 edges for the vibrating glass. The channel is two mirrored halves, whose backs are capped with hydrogen and face each other across a gap.", "check_against_measurements": {"summary": "Barriers for holes were compared with 18 photoemission values from three groups, mostly of simple oxides on GaN. A change of insulator within one group's values was 0.63 eV off, against 1.03 eV for predicting no change, but among the metal oxides alone it was hardly better than predicting no change. Barriers for electrons failed the same check (1.6 eV off, no better than no change), and oxynitrides, the interface's own dipole and the other properties are unchecked.", "properties": {"barrier for holes": {"bar": "missed, with an error in a change of 0.63 eV, where 0.5 was allowed and predicting no change gives 1.03", "least_change_taken_as_resolved": "0.65 eV"}}, "failed": {"barrier for electrons": "an error in a change of 1.63 eV, against a bar of 0.50 and 1.60 for predicting no change"}}, "known_limit": "Against 12 measured cases on GaN and SiC, ten of this method's conduction edges were within about 0.8 eV, as often high as low. MgO's was about 3 eV too low, and that of an oxide of Al and Ti 1.5 eV too high. So a change in the barrier for electrons between insulators was no better than predicting none.", "caveats": ["By our own rule, a cell is partly crystallised if its cations' strongest Bragg peak is over half a perfect crystal's. Glassy ones have 0.15 to 0.4 of it, and some lie between.", "The hybrid's gaps of these glasses can miss those of real films by about 2 eV either way. Silica's is 9.9 eV against a measured 8.9 (Afanas'ev and Stesmans, 2000), and MgO's barriers on GaN are 2.3 eV for holes and 0.1 for electrons, against a measured 1.2 and 2.8 (Supardan and colleagues, 2019)."], "against_photoemission": "This very pair wasn't compared. In the check's Al₂Hf₂O₇ on 4H-SiC, the insulator's conduction edge over the channel's valence edge is 0.24 eV below one group's measured value, and the barrier for holes is 1.01 eV above one group's measured value. This design may miss by another amount.", "quench_ps": 13.8, "partly_crystallised": false, "strongest_bragg_peak_of_the_cations": 0.394, "barriers_ev": {"electrons": 0.886, "holes": 2.786}, "r2scan_gap_at_one_k_point_ev": 2.472, "largest_force_left_ev_angstrom": 0.076, "structure_from_learned_potential": {"lattice_angstrom": [[9.228, 5.328, 0.0], [-9.228, 5.328, 0.0], [0.0, 0.0, 44.421]], "sites_fractional": [["Si", 0.0019, 0.5049, 0.6183], ["Si", 0.168, 0.8337, 0.6168], ["Si", 0.0019, 0.9982, 0.6167], ["Si", 0.1611, 0.3298, 0.6191], ["Si", 0.3344, 0.6665, 0.6172], ["Si", 0.3324, 0.1643, 0.6162], ["Si", 0.4972, 0.5003, 0.618], ["Si", 0.6671, 0.8372, 0.6176], ["Si", 0.4997, 0.997, 0.6154], ["Si", 0.662, 0.3337, 0.6172], ["Si", 0.8315, 0.663, 0.6178], ["Si", 0.8362, 0.1658, 0.618], ["C", 0.1688, 0.6685, 0.6028], ["C", 0.3334, 0.9987, 0.6022], ["C", 0.1667, 0.1661, 0.6029], ["C", 0.3301, 0.4967, 0.6039], ["C", 0.5002, 0.8325, 0.602], ["C", 0.4971, 0.3339, 0.6027], ["C", 0.6663, 0.6674, 0.6042], ["C", 0.8357, 0.0003, 0.6027], ["C", 0.6681, 0.1678, 0.6038], ["C", 0.8308, 0.4981, 0.6033], ["C", 0.9982, 0.8297, 0.6033], ["C", 0.9985, 0.3349, 0.6039], ["Si", 0.1672, 0.667, 0.5605], ["Si", 0.333, 0.9993, 0.5599], ["Si", 0.1667, 0.167, 0.5605], ["Si", 0.3324, 0.4988, 0.5609], ["Si", 0.4999, 0.833, 0.5601], ["Si", 0.4992, 0.3337, 0.5603], ["Si", 0.6667, 0.6669, 0.5609], ["Si", 0.8338, 0.0002, 0.5604], ["Si", 0.6676, 0.1674, 0.5606], ["Si", 0.8328, 0.4995, 0.5606], ["Si", 0.9992, 0.8323, 0.5605], ["Si", 0.9997, 0.3337, 0.561], ["C", 0.1667, 0.5, 0.5462], ["C", 0.3333, 0.8333, 0.5462], ["C", 0.1667, 1.0, 0.5462], ["C", 0.3333, 0.3333, 0.5462], ["C", 0.5, 0.6667, 0.5462], ["C", 0.5, 0.1667, 0.5462], ["C", 0.6667, 0.5, 0.5462], ["C", 0.8333, 0.8333, 0.5462], ["C", 0.6667, 1.0, 0.5462], ["C", 0.8333, 0.3333, 0.5462], ["C", 0.0, 0.6667, 0.5462], ["C", 0.0, 0.1667, 0.5462], ["Si", 0.1667, 0.5, 0.5036], ["Si", 0.3333, 0.8333, 0.5036], ["Si", 0.1667, 1.0, 0.5036], ["Si", 0.3333, 0.3333, 0.5036], ["Si", 0.5, 0.6667, 0.5036], ["Si", 0.5, 0.1667, 0.5036], ["Si", 0.6667, 0.5, 0.5036], ["Si", 0.8333, 0.8333, 0.5036], ["Si", 0.6667, 1.0, 0.5036], ["Si", 0.8333, 0.3333, 0.5036], ["Si", 0.0, 0.6667, 0.5036], ["Si", 0.0, 0.1667, 0.5036], ["C", 0.1667, 0.6667, 0.4894], ["C", 0.3333, 0.0, 0.4894], ["C", 0.1667, 0.1667, 0.4894], ["C", 0.3333, 0.5, 0.4894], ["C", 0.5, 0.8333, 0.4894], ["C", 0.5, 0.3333, 0.4894], ["C", 0.6667, 0.6667, 0.4894], ["C", 0.8333, 0.0, 0.4894], ["C", 0.6667, 0.1667, 0.4894], ["C", 0.8333, 0.5, 0.4894], ["C", 0.0, 0.8333, 0.4894], ["C", 0.0, 0.3333, 0.4894], ["Si", 0.1667, 0.6667, 0.4469], ["Si", 0.3333, 0.0, 0.4469], ["Si", 0.1667, 0.1667, 0.4469], ["Si", 0.3333, 0.5, 0.4469], ["Si", 0.5, 0.8333, 0.4469], ["Si", 0.5, 0.3333, 0.4469], ["Si", 0.6667, 0.6667, 0.4469], ["Si", 0.8333, 0.0, 0.4469], ["Si", 0.6667, 0.1667, 0.4469], ["Si", 0.8333, 0.5, 0.4469], ["Si", 0.0, 0.8333, 0.4469], ["Si", 0.0, 0.3333, 0.4469], ["C", 1.0, 0.5, 0.4328], ["C", 0.1667, 0.8333, 0.4328], ["C", 0.0, 0.0, 0.4328], ["C", 0.1667, 0.3333, 0.4328], ["C", 0.3333, 0.6667, 0.4328], ["C", 0.3333, 0.1667, 0.4328], ["C", 0.5, 0.5, 0.4328], ["C", 0.6667, 0.8333, 0.4328], ["C", 0.5, 1.0, 0.4328], ["C", 0.6667, 0.3333, 0.4328], ["C", 0.8333, 0.6667, 0.4328], ["C", 0.8333, 0.1667, 0.4328], ["Si", 1.0, 0.5, 0.3902], ["Si", 0.1667, 0.8333, 0.3902], ["Si", 0.0, 0.0, 0.3902], ["Si", 0.1667, 0.3333, 0.3902], ["Si", 0.3333, 0.6667, 0.3902], ["Si", 0.3333, 0.1667, 0.3902], ["Si", 0.5, 0.5, 0.3902], ["Si", 0.6667, 0.8333, 0.3902], ["Si", 0.5, 1.0, 0.3902], ["Si", 0.6667, 0.3333, 0.3902], ["Si", 0.8333, 0.6667, 0.3902], ["Si", 0.8333, 0.1667, 0.3902], ["C", 0.1667, 0.6667, 0.376], ["C", 0.3333, 0.0, 0.376], ["C", 0.1667, 0.1667, 0.376], ["C", 0.3333, 0.5, 0.376], ["C", 0.5, 0.8333, 0.376], ["C", 0.5, 0.3333, 0.376], ["C", 0.6667, 0.6667, 0.376], ["C", 0.8333, 0.0, 0.376], ["C", 0.6667, 0.1667, 0.376], ["C", 0.8333, 0.5, 0.376], ["C", 0.0, 0.8333, 0.376], ["C", 0.0, 0.3333, 0.376], ["H", 0.1667, 0.6667, 0.3519], ["H", 0.3333, 0.0, 0.3519], ["H", 0.1667, 0.1667, 0.3519], ["H", 0.3333, 0.5, 0.3519], ["H", 0.5, 0.8333, 0.3519], ["H", 0.5, 0.3333, 0.3519], ["H", 0.6667, 0.6667, 0.3519], ["H", 0.8333, 0.0, 0.3519], ["H", 0.6667, 0.1667, 0.3519], ["H", 0.8333, 0.5, 0.3519], ["H", 0.0, 0.8333, 0.3519], ["H", 0.0, 0.3333, 0.3519], ["Si", 0.004, 0.5111, 0.0009], ["Si", 0.1686, 0.8418, 0.0006], ["Si", 0.0058, 0.006, 0.9989], ["Si", 0.1698, 0.3414, 0.0001], ["Si", 0.3365, 0.6802, 0.9997], ["Si", 0.3336, 0.1724, 0.9985], ["Si", 0.5016, 0.5065, 0.999], ["Si", 0.6682, 0.8364, 0.0016], ["Si", 0.5102, 0.0112, 0.0005], ["Si", 0.6697, 0.3415, 0.0004], ["Si", 0.8338, 0.6726, 0.0014], ["Si", 0.8409, 0.1796, 1.0], ["C", 0.1697, 0.6749, 0.0142], ["C", 0.3387, 0.0069, 0.0135], ["C", 0.1691, 0.1738, 0.0141], ["C", 0.3366, 0.5101, 0.0129], ["C", 0.5036, 0.8414, 0.0148], ["C", 0.501, 0.3388, 0.0131], ["C", 0.6679, 0.6707, 0.015], ["C", 0.837, 0.0074, 0.0125], ["C", 0.6727, 0.1763, 0.0146], ["C", 0.836, 0.5066, 0.0145], ["C", 0.0011, 0.8381, 0.0147], ["C", 0.0044, 0.3434, 0.0146], ["Si", 0.1673, 0.6679, 0.0569], ["Si", 0.3343, 0.0014, 0.0563], ["Si", 0.1671, 0.1678, 0.0563], ["Si", 0.3341, 0.5018, 0.0561], ["Si", 0.5001, 0.8343, 0.057], ["Si", 0.4997, 0.334, 0.0561], ["Si", 0.6667, 0.667, 0.0571], ["Si", 0.8345, 0.0017, 0.0561], ["Si", 0.6675, 0.1681, 0.0569], ["Si", 0.8337, 0.5009, 0.057], ["Si", 0.0002, 0.8343, 0.0569], ["Si", 0.0006, 0.3347, 0.0569], ["C", 0.1667, 0.5, 0.0707], ["C", 0.3333, 0.8333, 0.0707], ["C", 0.1667, 1.0, 0.0707], ["C", 0.3333, 0.3333, 0.0707], ["C", 0.5, 0.6667, 0.0707], ["C", 0.5, 0.1667, 0.0707], ["C", 0.6667, 0.5, 0.0707], ["C", 0.8333, 0.8333, 0.0707], ["C", 0.6667, 1.0, 0.0707], ["C", 0.8333, 0.3333, 0.0707], ["C", 0.0, 0.6667, 0.0707], ["C", 0.0, 0.1667, 0.0707], ["Si", 0.1667, 0.5, 0.1134], ["Si", 0.3333, 0.8333, 0.1134], ["Si", 0.1667, 1.0, 0.1134], ["Si", 0.3333, 0.3333, 0.1134], ["Si", 0.5, 0.6667, 0.1134], ["Si", 0.5, 0.1667, 0.1134], ["Si", 0.6667, 0.5, 0.1134], ["Si", 0.8333, 0.8333, 0.1134], ["Si", 0.6667, 1.0, 0.1134], ["Si", 0.8333, 0.3333, 0.1134], ["Si", 0.0, 0.6667, 0.1134], ["Si", 0.0, 0.1667, 0.1134], ["C", 0.1667, 0.6667, 0.1276], ["C", 0.3333, 0.0, 0.1276], ["C", 0.1667, 0.1667, 0.1276], ["C", 0.3333, 0.5, 0.1276], ["C", 0.5, 0.8333, 0.1276], ["C", 0.5, 0.3333, 0.1276], ["C", 0.6667, 0.6667, 0.1276], ["C", 0.8333, 0.0, 0.1276], ["C", 0.6667, 0.1667, 0.1276], ["C", 0.8333, 0.5, 0.1276], ["C", 0.0, 0.8333, 0.1276], ["C", 0.0, 0.3333, 0.1276], ["Si", 0.1667, 0.6667, 0.1701], ["Si", 0.3333, 0.0, 0.1701], ["Si", 0.1667, 0.1667, 0.1701], ["Si", 0.3333, 0.5, 0.1701], ["Si", 0.5, 0.8333, 0.1701], ["Si", 0.5, 0.3333, 0.1701], ["Si", 0.6667, 0.6667, 0.1701], ["Si", 0.8333, 0.0, 0.1701], ["Si", 0.6667, 0.1667, 0.1701], ["Si", 0.8333, 0.5, 0.1701], ["Si", 0.0, 0.8333, 0.1701], ["Si", 0.0, 0.3333, 0.1701], ["C", 1.0, 0.5, 0.1841], ["C", 0.1667, 0.8333, 0.1841], ["C", 0.0, 0.0, 0.1841], ["C", 0.1667, 0.3333, 0.1841], ["C", 0.3333, 0.6667, 0.1841], ["C", 0.3333, 0.1667, 0.1841], ["C", 0.5, 0.5, 0.1841], ["C", 0.6667, 0.8333, 0.1841], ["C", 0.5, 1.0, 0.1841], ["C", 0.6667, 0.3333, 0.1841], ["C", 0.8333, 0.6667, 0.1841], ["C", 0.8333, 0.1667, 0.1841], ["Si", 1.0, 0.5, 0.2267], ["Si", 0.1667, 0.8333, 0.2267], ["Si", 0.0, 0.0, 0.2267], ["Si", 0.1667, 0.3333, 0.2267], ["Si", 0.3333, 0.6667, 0.2267], ["Si", 0.3333, 0.1667, 0.2267], ["Si", 0.5, 0.5, 0.2267], ["Si", 0.6667, 0.8333, 0.2267], ["Si", 0.5, 1.0, 0.2267], ["Si", 0.6667, 0.3333, 0.2267], ["Si", 0.8333, 0.6667, 0.2267], ["Si", 0.8333, 0.1667, 0.2267], ["C", 0.1667, 0.6667, 0.2409], ["C", 0.3333, 0.0, 0.2409], ["C", 0.1667, 0.1667, 0.2409], ["C", 0.3333, 0.5, 0.2409], ["C", 0.5, 0.8333, 0.2409], ["C", 0.5, 0.3333, 0.2409], ["C", 0.6667, 0.6667, 0.2409], ["C", 0.8333, 0.0, 0.2409], ["C", 0.6667, 0.1667, 0.2409], ["C", 0.8333, 0.5, 0.2409], ["C", 0.0, 0.8333, 0.2409], ["C", 0.0, 0.3333, 0.2409], ["H", 0.1667, 0.6667, 0.265], ["H", 0.3333, 0.0, 0.265], ["H", 0.1667, 0.1667, 0.265], ["H", 0.3333, 0.5, 0.265], ["H", 0.5, 0.8333, 0.265], ["H", 0.5, 0.3333, 0.265], ["H", 0.6667, 0.6667, 0.265], ["H", 0.8333, 0.0, 0.265], ["H", 0.6667, 0.1667, 0.265], ["H", 0.8333, 0.5, 0.265], ["H", 0.0, 0.8333, 0.265], ["H", 0.0, 0.3333, 0.265], ["O", 0.7309, 0.6959, 0.861], ["Hf", 0.446, 0.6503, 0.6893], ["Hf", 0.7073, 0.4267, 0.8739], ["Hf", 0.6175, 0.8068, 0.872], ["Al", 0.2537, 0.3037, 0.7216], ["O", 0.5096, 0.0051, 0.6527], ["O", 0.4651, 0.8333, 0.9094], ["O", 0.2588, 0.2567, 0.8767], ["O", 0.7921, 0.1634, 0.7856], ["O", 0.0601, 0.175, 0.7794], ["O", 0.5809, 0.8561, 0.705], ["Al", 0.4956, 0.1464, 0.6732], ["O", 0.2358, 0.7718, 0.8773], ["O", 0.0112, 0.8389, 0.8589], ["Hf", 0.7265, 0.3397, 0.8056], ["Al", 0.1845, 0.8661, 0.8519], ["Al", 0.073, 0.1452, 0.8815], ["O", 0.8681, 0.3203, 0.7361], ["O", 0.8529, 0.2109, 0.9629], ["Hf", 0.4024, 0.6361, 0.8019], ["O", 0.1446, 0.7663, 0.8179], ["O", 0.6476, 0.8138, 0.9648], ["O", 0.6446, 0.1509, 0.6948], ["O", 0.6746, 0.1167, 0.9099], ["O", 0.3415, 0.0311, 0.8557], ["Al", 0.1778, 0.0079, 0.68], ["O", 0.155, 0.1513, 0.6987], ["O", 0.3452, 0.7218, 0.9626], ["O", 0.5912, 0.393, 0.8361], ["O", 0.612, 0.9895, 0.8608], ["O", 0.3477, 0.6665, 0.6533], ["Hf", 0.9068, 0.1592, 0.748], ["O", 0.2086, 0.533, 0.7794], ["Al", 0.376, 0.1002, 0.7404], ["O", 0.8691, 0.8183, 0.802], ["O", 0.018, 0.0041, 0.6539], ["O", 0.3532, 0.0643, 0.7023], ["O", 0.729, 0.5539, 0.9131], ["O", 0.9494, 0.4209, 0.7999], ["O", 0.6616, 0.8541, 0.6538], ["Al", 0.5238, 0.8536, 0.9469], ["O", 0.1881, 0.5525, 0.9092], ["Hf", 0.097, 0.5205, 0.7363], ["Al", 0.1774, 0.0176, 0.9419], ["Al", 0.9734, 0.7277, 0.732], ["O", 0.4147, 0.4703, 0.7177], ["O", 0.3061, 0.9706, 0.9191], ["O", 0.8448, 0.9706, 0.8771], ["O", 0.0212, 0.9985, 0.9631], ["Hf", 0.2104, 0.7543, 0.9265], ["O", 0.7866, 0.3089, 0.854], ["O", 0.3256, 0.2354, 0.7507], ["Hf", 0.8946, 0.8148, 0.8973], ["Hf", 0.585, 0.0089, 0.7861], ["O", 0.8677, 0.5663, 0.8354], ["O", 0.1291, 0.516, 0.8435], ["O", 0.5328, 0.247, 0.8867], ["Al", 0.0066, 0.1452, 0.6748], ["O", 0.8509, 0.3878, 0.9184], ["O", 0.1359, 0.3081, 0.6552], ["O", 0.6331, 0.3339, 0.6544], ["O", 0.8127, 0.7273, 0.7444], ["Al", 0.8631, 0.544, 0.9384], ["Hf", 0.38, 0.2377, 0.8473], ["Al", 0.6568, 0.6364, 0.9413], ["Hf", 0.8155, 0.1543, 0.8727], ["O", 0.6574, 0.6626, 0.7011], ["O", 0.1578, 0.8397, 0.654], ["O", 0.5571, 0.1397, 0.8115], ["O", 0.6857, 0.347, 0.9633], ["O", 0.1606, 0.3532, 0.9637], ["O", 0.6115, 0.8433, 0.8089], ["O", 0.0078, 0.5298, 0.9629], ["Al", 0.2532, 0.6154, 0.8715], ["O", 0.6447, 0.4044, 0.7098], ["O", 0.2366, 0.9837, 0.7669], ["O", 0.9695, 0.5853, 0.7099], ["O", 0.5093, 0.5101, 0.6555], ["O", 0.3192, 0.1595, 0.9624], ["O", 0.9886, 0.2249, 0.9039], ["Al", 0.6916, 0.273, 0.7249], ["O", 0.5561, 0.6304, 0.7751], ["O", 0.3373, 0.144, 0.6531], ["O", 0.1644, 0.8481, 0.9638], ["O", 0.0031, 0.7057, 0.9169], ["Al", 0.7236, 0.8053, 0.7834], ["O", 0.0772, 0.6926, 0.7591], ["Hf", 0.6119, 0.5289, 0.7416], ["O", 0.4206, 0.669, 0.8532], ["Al", 0.1995, 0.1267, 0.7798], ["O", 0.2728, 0.6224, 0.7139], ["O", 0.8152, 0.6568, 0.9638], ["O", 0.0045, 0.2067, 0.8473], ["Al", 0.7148, 0.2226, 0.9421], ["O", 0.5098, 0.5166, 0.9624], ["Al", 0.8648, 0.732, 0.8336], ["Hf", 0.0415, 0.3782, 0.9335], ["O", 0.0735, 0.0085, 0.9074], ["O", 0.8677, 0.0429, 0.7057], ["O", 0.0098, 0.5349, 0.6539], ["Al", 0.6585, 0.5078, 0.6748], ["O", 0.747, 0.9321, 0.7549], ["O", 0.5488, 0.0212, 0.9633], ["O", 0.6816, 0.7638, 0.9128], ["O", 0.1051, 0.3281, 0.731], ["Al", 0.6634, 0.0058, 0.6759], ["Al", 0.0123, 0.6807, 0.6743], ["Al", 0.7437, 0.851, 0.7172], ["O", 0.3117, 0.4279, 0.8179], ["Al", 0.0287, 0.5743, 0.8226], ["O", 0.6807, 0.4249, 0.7705], ["Al", 0.2167, 0.8199, 0.781], ["Hf", 0.4704, 0.0261, 0.8893], ["O", 0.2351, 0.1346, 0.8169], ["Hf", 0.1009, 0.3413, 0.8118], ["O", 0.3807, 0.8216, 0.7847], ["O", 0.8303, 0.6436, 0.6562], ["O", 0.0478, 0.8471, 0.7017], ["O", 0.8389, 0.1433, 0.6553], ["O", 0.5504, 0.1321, 0.7504]]}, "structure_after_r2scan": {"lattice_angstrom": [[9.228, 5.328, 0.0], [-9.228, 5.328, 0.0], [0.0, 0.0, 44.421]], "sites_fractional": [["Si", 0.0004, 0.5007, 0.6176], ["Si", 0.165, 0.8294, 0.6167], ["Si", 0.9992, 0.9937, 0.6161], ["Si", 0.1591, 0.3252, 0.6189], ["Si", 0.3332, 0.6626, 0.6172], ["Si", 0.3307, 0.1608, 0.6164], ["Si", 0.4962, 0.4968, 0.6177], ["Si", 0.6668, 0.8348, 0.6178], ["Si", 0.4981, 0.994, 0.6151], ["Si", 0.6602, 0.328, 0.6163], ["Si", 0.829, 0.6581, 0.6176], ["Si", 0.8339, 0.1629, 0.6172], ["C", 0.168, 0.6656, 0.6029], ["C", 0.3313, 0.9952, 0.6023], ["C", 0.1653, 0.1625, 0.6029], ["C", 0.3287, 0.4931, 0.6041], ["C", 0.4991, 0.8292, 0.6023], ["C", 0.4956, 0.3306, 0.6026], ["C", 0.6651, 0.6647, 0.6044], ["C", 0.8343, 0.9976, 0.6025], ["C", 0.6662, 0.1638, 0.6031], ["C", 0.8293, 0.4942, 0.603], ["C", 0.9959, 0.8256, 0.6032], ["C", 0.9977, 0.332, 0.6036], ["Si", 0.1674, 0.6668, 0.5605], ["Si", 0.3326, 0.9986, 0.56], ["Si", 0.1667, 0.1665, 0.5605], ["Si", 0.3321, 0.498, 0.561], ["Si", 0.4997, 0.8324, 0.5602], ["Si", 0.4987, 0.3331, 0.5603], ["Si", 0.6666, 0.6666, 0.5609], ["Si", 0.8335, 0.9996, 0.5603], ["Si", 0.6673, 0.1667, 0.5603], ["Si", 0.8324, 0.4988, 0.5605], ["Si", 0.9987, 0.8314, 0.5604], ["Si", 0.9996, 0.3332, 0.5609], ["C", 0.1667, 0.5, 0.5462], ["C", 0.3333, 0.8333, 0.5462], ["C", 0.1667, 1.0, 0.5462], ["C", 0.3333, 0.3333, 0.5462], ["C", 0.5, 0.6667, 0.5462], ["C", 0.5, 0.1667, 0.5462], ["C", 0.6667, 0.5, 0.5462], ["C", 0.8333, 0.8333, 0.5462], ["C", 0.6667, 1.0, 0.5462], ["C", 0.8333, 0.3333, 0.5462], ["C", 0.0, 0.6667, 0.5462], ["C", 0.0, 0.1667, 0.5462], ["Si", 0.1667, 0.5, 0.5036], ["Si", 0.3333, 0.8333, 0.5036], ["Si", 0.1667, 1.0, 0.5036], ["Si", 0.3333, 0.3333, 0.5036], ["Si", 0.5, 0.6667, 0.5036], ["Si", 0.5, 0.1667, 0.5036], ["Si", 0.6667, 0.5, 0.5036], ["Si", 0.8333, 0.8333, 0.5036], ["Si", 0.6667, 1.0, 0.5036], ["Si", 0.8333, 0.3333, 0.5036], ["Si", 0.0, 0.6667, 0.5036], ["Si", 0.0, 0.1667, 0.5036], ["C", 0.1667, 0.6667, 0.4894], ["C", 0.3333, 0.0, 0.4894], ["C", 0.1667, 0.1667, 0.4894], ["C", 0.3333, 0.5, 0.4894], ["C", 0.5, 0.8333, 0.4894], ["C", 0.5, 0.3333, 0.4894], ["C", 0.6667, 0.6667, 0.4894], ["C", 0.8333, 0.0, 0.4894], ["C", 0.6667, 0.1667, 0.4894], ["C", 0.8333, 0.5, 0.4894], ["C", 0.0, 0.8333, 0.4894], ["C", 0.0, 0.3333, 0.4894], ["Si", 0.1667, 0.6667, 0.4469], ["Si", 0.3333, 0.0, 0.4469], ["Si", 0.1667, 0.1667, 0.4469], ["Si", 0.3333, 0.5, 0.4469], ["Si", 0.5, 0.8333, 0.4469], ["Si", 0.5, 0.3333, 0.4469], ["Si", 0.6667, 0.6667, 0.4469], ["Si", 0.8333, 0.0, 0.4469], ["Si", 0.6667, 0.1667, 0.4469], ["Si", 0.8333, 0.5, 0.4469], ["Si", 0.0, 0.8333, 0.4469], ["Si", 0.0, 0.3333, 0.4469], ["C", 1.0, 0.5, 0.4328], ["C", 0.1667, 0.8333, 0.4328], ["C", 0.0, 0.0, 0.4328], ["C", 0.1667, 0.3333, 0.4328], ["C", 0.3333, 0.6667, 0.4328], ["C", 0.3333, 0.1667, 0.4328], ["C", 0.5, 0.5, 0.4328], ["C", 0.6667, 0.8333, 0.4328], ["C", 0.5, 1.0, 0.4328], ["C", 0.6667, 0.3333, 0.4328], ["C", 0.8333, 0.6667, 0.4328], ["C", 0.8333, 0.1667, 0.4328], ["Si", 1.0, 0.5, 0.3902], ["Si", 0.1667, 0.8333, 0.3902], ["Si", 0.0, 0.0, 0.3902], ["Si", 0.1667, 0.3333, 0.3902], ["Si", 0.3333, 0.6667, 0.3902], ["Si", 0.3333, 0.1667, 0.3902], ["Si", 0.5, 0.5, 0.3902], ["Si", 0.6667, 0.8333, 0.3902], ["Si", 0.5, 1.0, 0.3902], ["Si", 0.6667, 0.3333, 0.3902], ["Si", 0.8333, 0.6667, 0.3902], ["Si", 0.8333, 0.1667, 0.3902], ["C", 0.1667, 0.6667, 0.376], ["C", 0.3333, 0.0, 0.376], ["C", 0.1667, 0.1667, 0.376], ["C", 0.3333, 0.5, 0.376], ["C", 0.5, 0.8333, 0.376], ["C", 0.5, 0.3333, 0.376], ["C", 0.6667, 0.6667, 0.376], ["C", 0.8333, 0.0, 0.376], ["C", 0.6667, 0.1667, 0.376], ["C", 0.8333, 0.5, 0.376], ["C", 0.0, 0.8333, 0.376], ["C", 0.0, 0.3333, 0.376], ["H", 0.1667, 0.6667, 0.3519], ["H", 0.3333, 0.0, 0.3519], ["H", 0.1667, 0.1667, 0.3519], ["H", 0.3333, 0.5, 0.3519], ["H", 0.5, 0.8333, 0.3519], ["H", 0.5, 0.3333, 0.3519], ["H", 0.6667, 0.6667, 0.3519], ["H", 0.8333, 0.0, 0.3519], ["H", 0.6667, 0.1667, 0.3519], ["H", 0.8333, 0.5, 0.3519], ["H", 0.0, 0.8333, 0.3519], ["H", 0.0, 0.3333, 0.3519], ["Si", 0.0023, 0.5057, 0.0006], ["Si", 0.1655, 0.8361, 0.0005], ["Si", 0.0043, 0.0017, 0.9985], ["Si", 0.1682, 0.3367, 0.0001], ["Si", 0.3347, 0.6759, 0.9999], ["Si", 0.3322, 0.1677, 0.998], ["Si", 0.499, 0.5026, 0.9991], ["Si", 0.6675, 0.8355, 0.001], ["Si", 0.5068, 0.0069, 0.0006], ["Si", 0.6691, 0.3367, 0.0003], ["Si", 0.8306, 0.6667, 0.0005], ["Si", 0.8389, 0.1731, 0.0003], ["C", 0.1674, 0.6703, 0.0141], ["C", 0.3359, 0.0025, 0.0133], ["C", 0.1684, 0.1701, 0.0138], ["C", 0.3345, 0.5061, 0.013], ["C", 0.5017, 0.8381, 0.0148], ["C", 0.5003, 0.335, 0.0127], ["C", 0.6665, 0.6682, 0.0143], ["C", 0.8368, 0.0039, 0.0129], ["C", 0.6708, 0.1717, 0.0145], ["C", 0.8349, 0.5027, 0.0142], ["C", 0.9982, 0.8331, 0.0142], ["C", 0.0026, 0.3389, 0.0144], ["Si", 0.1668, 0.6671, 0.0568], ["Si", 0.3339, 0.0005, 0.0563], ["Si", 0.167, 0.1671, 0.0562], ["Si", 0.3337, 0.5012, 0.0562], ["Si", 0.4999, 0.8339, 0.057], ["Si", 0.4995, 0.3332, 0.056], ["Si", 0.6666, 0.6667, 0.0567], ["Si", 0.8345, 0.0009, 0.0562], ["Si", 0.6672, 0.1674, 0.0569], ["Si", 0.8336, 0.5004, 0.0568], ["Si", 0.9993, 0.8331, 0.0566], ["Si", 0.0003, 0.3342, 0.0568], ["C", 0.1667, 0.5, 0.0707], ["C", 0.3333, 0.8333, 0.0707], ["C", 0.1667, 1.0, 0.0707], ["C", 0.3333, 0.3333, 0.0707], ["C", 0.5, 0.6667, 0.0707], ["C", 0.5, 0.1667, 0.0707], ["C", 0.6667, 0.5, 0.0707], ["C", 0.8333, 0.8333, 0.0707], ["C", 0.6667, 1.0, 0.0707], ["C", 0.8333, 0.3333, 0.0707], ["C", 0.0, 0.6667, 0.0707], ["C", 0.0, 0.1667, 0.0707], ["Si", 0.1667, 0.5, 0.1134], ["Si", 0.3333, 0.8333, 0.1134], ["Si", 0.1667, 1.0, 0.1134], ["Si", 0.3333, 0.3333, 0.1134], ["Si", 0.5, 0.6667, 0.1134], ["Si", 0.5, 0.1667, 0.1134], ["Si", 0.6667, 0.5, 0.1134], ["Si", 0.8333, 0.8333, 0.1134], ["Si", 0.6667, 1.0, 0.1134], ["Si", 0.8333, 0.3333, 0.1134], ["Si", 0.0, 0.6667, 0.1134], ["Si", 0.0, 0.1667, 0.1134], ["C", 0.1667, 0.6667, 0.1276], ["C", 0.3333, 0.0, 0.1276], ["C", 0.1667, 0.1667, 0.1276], ["C", 0.3333, 0.5, 0.1276], ["C", 0.5, 0.8333, 0.1276], ["C", 0.5, 0.3333, 0.1276], ["C", 0.6667, 0.6667, 0.1276], ["C", 0.8333, 0.0, 0.1276], ["C", 0.6667, 0.1667, 0.1276], ["C", 0.8333, 0.5, 0.1276], ["C", 0.0, 0.8333, 0.1276], ["C", 0.0, 0.3333, 0.1276], ["Si", 0.1667, 0.6667, 0.1701], ["Si", 0.3333, 0.0, 0.1701], ["Si", 0.1667, 0.1667, 0.1701], ["Si", 0.3333, 0.5, 0.1701], ["Si", 0.5, 0.8333, 0.1701], ["Si", 0.5, 0.3333, 0.1701], ["Si", 0.6667, 0.6667, 0.1701], ["Si", 0.8333, 0.0, 0.1701], ["Si", 0.6667, 0.1667, 0.1701], ["Si", 0.8333, 0.5, 0.1701], ["Si", 0.0, 0.8333, 0.1701], ["Si", 0.0, 0.3333, 0.1701], ["C", 1.0, 0.5, 0.1841], ["C", 0.1667, 0.8333, 0.1841], ["C", 0.0, 0.0, 0.1841], ["C", 0.1667, 0.3333, 0.1841], ["C", 0.3333, 0.6667, 0.1841], ["C", 0.3333, 0.1667, 0.1841], ["C", 0.5, 0.5, 0.1841], ["C", 0.6667, 0.8333, 0.1841], ["C", 0.5, 1.0, 0.1841], ["C", 0.6667, 0.3333, 0.1841], ["C", 0.8333, 0.6667, 0.1841], ["C", 0.8333, 0.1667, 0.1841], ["Si", 1.0, 0.5, 0.2267], ["Si", 0.1667, 0.8333, 0.2267], ["Si", 0.0, 0.0, 0.2267], ["Si", 0.1667, 0.3333, 0.2267], ["Si", 0.3333, 0.6667, 0.2267], ["Si", 0.3333, 0.1667, 0.2267], ["Si", 0.5, 0.5, 0.2267], ["Si", 0.6667, 0.8333, 0.2267], ["Si", 0.5, 1.0, 0.2267], ["Si", 0.6667, 0.3333, 0.2267], ["Si", 0.8333, 0.6667, 0.2267], ["Si", 0.8333, 0.1667, 0.2267], ["C", 0.1667, 0.6667, 0.2409], ["C", 0.3333, 0.0, 0.2409], ["C", 0.1667, 0.1667, 0.2409], ["C", 0.3333, 0.5, 0.2409], ["C", 0.5, 0.8333, 0.2409], ["C", 0.5, 0.3333, 0.2409], ["C", 0.6667, 0.6667, 0.2409], ["C", 0.8333, 0.0, 0.2409], ["C", 0.6667, 0.1667, 0.2409], ["C", 0.8333, 0.5, 0.2409], ["C", 0.0, 0.8333, 0.2409], ["C", 0.0, 0.3333, 0.2409], ["H", 0.1667, 0.6667, 0.265], ["H", 0.3333, 0.0, 0.265], ["H", 0.1667, 0.1667, 0.265], ["H", 0.3333, 0.5, 0.265], ["H", 0.5, 0.8333, 0.265], ["H", 0.5, 0.3333, 0.265], ["H", 0.6667, 0.6667, 0.265], ["H", 0.8333, 0.0, 0.265], ["H", 0.6667, 0.1667, 0.265], ["H", 0.8333, 0.5, 0.265], ["H", 0.0, 0.8333, 0.265], ["H", 0.0, 0.3333, 0.265], ["O", 0.7196, 0.6702, 0.8625], ["Hf", 0.4338, 0.6311, 0.6894], ["Hf", 0.7024, 0.3983, 0.8726], ["Hf", 0.6044, 0.7791, 0.8754], ["Al", 0.2432, 0.2785, 0.7214], ["O", 0.5083, 0.0022, 0.6523], ["O", 0.4657, 0.8117, 0.9091], ["O", 0.2627, 0.246, 0.8761], ["O", 0.7682, 0.133, 0.7826], ["O", 0.0458, 0.148, 0.779], ["O", 0.5615, 0.843, 0.7038], ["Al", 0.4876, 0.1367, 0.6738], ["O", 0.2302, 0.7512, 0.8776], ["O", 0.0013, 0.8189, 0.8597], ["Hf", 0.7137, 0.2947, 0.8042], ["Al", 0.1709, 0.8392, 0.8522], ["Al", 0.0793, 0.1368, 0.8821], ["O", 0.859, 0.2968, 0.7355], ["O", 0.8475, 0.197, 0.963], ["Hf", 0.3958, 0.6088, 0.8019], ["O", 0.1279, 0.7334, 0.8189], ["O", 0.65, 0.8256, 0.9647], ["O", 0.6335, 0.1413, 0.6963], ["O", 0.6628, 0.0952, 0.9099], ["O", 0.3258, 0.0061, 0.8546], ["Al", 0.1633, 0.9883, 0.6797], ["O", 0.1379, 0.1287, 0.6984], ["O", 0.3406, 0.7147, 0.9626], ["O", 0.5882, 0.3642, 0.8334], ["O", 0.6036, 0.9616, 0.8605], ["O", 0.3458, 0.6593, 0.6535], ["Hf", 0.896, 0.135, 0.7468], ["O", 0.1997, 0.4967, 0.7799], ["Al", 0.3536, 0.0614, 0.7398], ["O", 0.8574, 0.7904, 0.8034], ["O", 0.0096, 0.994, 0.6533], ["O", 0.3366, 0.0399, 0.7013], ["O", 0.7087, 0.5084, 0.9132], ["O", 0.939, 0.3876, 0.8014], ["O", 0.6653, 0.8536, 0.6541], ["Al", 0.5178, 0.847, 0.9471], ["O", 0.1799, 0.534, 0.9097], ["Hf", 0.0836, 0.4926, 0.7359], ["Al", 0.1762, 0.0058, 0.9421], ["Al", 0.9619, 0.697, 0.7328], ["O", 0.4039, 0.4439, 0.7165], ["O", 0.2993, 0.9477, 0.9187], ["O", 0.8264, 0.9418, 0.8792], ["O", 0.0212, 0.9926, 0.9627], ["Hf", 0.1954, 0.7315, 0.9273], ["O", 0.7763, 0.2757, 0.8528], ["O", 0.3073, 0.2007, 0.7501], ["Hf", 0.8903, 0.8003, 0.8984], ["Hf", 0.5625, 0.9709, 0.7849], ["O", 0.8632, 0.5435, 0.8388], ["O", 0.1229, 0.4877, 0.8445], ["O", 0.5213, 0.2184, 0.8836], ["Al", 0.9987, 0.1365, 0.6737], ["O", 0.8451, 0.3641, 0.9175], ["O", 0.1327, 0.2995, 0.655], ["O", 0.6306, 0.3232, 0.6534], ["O", 0.7994, 0.6677, 0.7496], ["Al", 0.85, 0.5146, 0.9386], ["Hf", 0.3742, 0.2179, 0.8455], ["Al", 0.6453, 0.5932, 0.9396], ["Hf", 0.8073, 0.1262, 0.8736], ["O", 0.6503, 0.6534, 0.7039], ["O", 0.1492, 0.8313, 0.6543], ["O", 0.5414, 0.1012, 0.8118], ["O", 0.6893, 0.3384, 0.9629], ["O", 0.1586, 0.3435, 0.9636], ["O", 0.6009, 0.8127, 0.8039], ["O", 0.0047, 0.5184, 0.9622], ["Al", 0.2466, 0.5936, 0.8721], ["O", 0.6329, 0.3852, 0.7079], ["O", 0.2135, 0.9476, 0.7668], ["O", 0.9634, 0.5627, 0.7091], ["O", 0.5086, 0.5035, 0.6555], ["O", 0.3195, 0.1505, 0.9618], ["O", 0.9854, 0.2049, 0.9042], ["Al", 0.6767, 0.2563, 0.7287], ["O", 0.5433, 0.5914, 0.7753], ["O", 0.3334, 0.1388, 0.6533], ["O", 0.1569, 0.8367, 0.9635], ["O", 0.9888, 0.6815, 0.9169], ["Al", 0.7188, 0.7678, 0.7805], ["O", 0.0651, 0.6582, 0.7595], ["Hf", 0.5998, 0.4986, 0.741], ["O", 0.4138, 0.6473, 0.8534], ["Al", 0.1803, 0.0936, 0.7792], ["O", 0.2616, 0.5976, 0.7141], ["O", 0.8064, 0.6374, 0.9629], ["O", 0.9977, 0.1767, 0.8482], ["Al", 0.7015, 0.1973, 0.9429], ["O", 0.4994, 0.5062, 0.9626], ["Al", 0.8533, 0.7062, 0.8353], ["Hf", 0.0325, 0.3575, 0.9338], ["O", 0.0733, 0.9949, 0.9069], ["O", 0.8489, 0.0327, 0.7029], ["O", 0.0083, 0.5284, 0.6532], ["Al", 0.6534, 0.4884, 0.6734], ["O", 0.7547, 0.8993, 0.7517], ["O", 0.5431, 0.0179, 0.963], ["O", 0.6771, 0.7328, 0.9149], ["O", 0.094, 0.3026, 0.7304], ["Al", 0.6594, 0.0044, 0.6758], ["Al", 0.0047, 0.6671, 0.6744], ["Al", 0.7242, 0.8427, 0.7128], ["O", 0.3113, 0.4014, 0.8188], ["Al", 0.0153, 0.5401, 0.8244], ["O", 0.6619, 0.3598, 0.7648], ["Al", 0.1979, 0.7867, 0.7821], ["Hf", 0.4593, 0.0011, 0.8874], ["O", 0.2229, 0.1132, 0.8161], ["Hf", 0.1007, 0.3144, 0.8124], ["O", 0.3601, 0.7857, 0.785], ["O", 0.8238, 0.6326, 0.6562], ["O", 0.0322, 0.8231, 0.7027], ["O", 0.8343, 0.1423, 0.6544], ["O", 0.5219, 0.0817, 0.7498]]}, "definitions": "The barrier for holes is the channel's valence edge less the insulator's, and that for electrons is the insulator's conduction edge less the channel's. By our own rule, the glass's valence edge passes over one filled level for every 20 anions, which in oxides usually puts it 0.2 to 0.7 eV under the highest, and with nitrogen can put it further. Its conduction edge passes over up to as many empty levels that are spread over fewer than ten atoms.", "run_times": ["r²SCAN and HSE06 on the channel's crystal (8 atoms): 8 s on 16 vCPUs (Intel Xeon).", "melt, quench and vibrations of the glass with PET-MAD, 6 runs (108 atoms): 1,012 to 2,528 s each on 4 vCPUs (AMD EPYC, Intel Xeon).", "r²SCAN relaxation of the glass in the DFT code, 6 runs (108 atoms): 90 to 277 s each on 16 vCPUs (AMD EPYC, Intel Xeon).", "levels of the glass in the DFT code, once with HSE06 and twice with dielectric-dependent PBE0, 6 runs (108 atoms): 257 to 540 s each on 16 vCPUs (AMD EPYC, Intel Xeon).", "melt and quench of the insulator on the channel with PET-MAD, 10 runs (288 atoms): 1,234 to 1,736 s each on 16 vCPUs (AMD EPYC).", "r²SCAN relaxation of the stack in the DFT code, 10 runs (384 atoms): 197 to 408 s each on 16 vCPUs (AMD EPYC, Intel Xeon)."]}